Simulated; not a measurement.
{"material": "amorphous Ge₃₅Sb₁₄Se₂₉Te₂₂", "nominal_atomic_percent": {"Ge": 35.0, "Sb": 14.0, "Se": 29.0, "Te": 22.0}, "how_its_cells_were_made": "A learned potential (a NEP) cooled 6 melts of about 100 atoms (starting temperature 1200 K) at 0.7 K/ps, under 0.3 GPa, and another, PET-MAD, annealed them. VASP, in r²SCAN+rVV10 without spin, then relaxed each glass's atoms and volume at 0 K. The melts were cooled under a load, which was chosen to bring six trial glasses near their measured densities. So fast a quench leaves more disorder than a real glass has, and the composition may really crystallise or unmix.", "cells": 6, "density": {"method": "The volume that VASP's r²SCAN+rVV10 gave after the learned potential's quench.", "known_error": "It was about 4% under the measured density in 32 chalcogenide glasses and films.", "g_per_cm3": 5.29}, "thermal_conductivity": {"method": "Calculated by the harmonic theory of Allen and Feldman, in r²SCAN+rVV10 without spin, by our plane-wave PAW DFT code. That relaxed each cell's atoms again at its volume, to 0.003 eV/Å, and found its force constants by perturbation theory, at 300 eV and Γ. They were interpolated to 4×4×4 wavevectors, with the long-ranged forces of the Born charges. Those forces are left out in cells 1 and 3, where the filled and empty levels at that k-point, which may be a defect's, lie within 0.5 eV, and the levels there are smeared by 0.05 eV. A mode's diffusivity sums its couplings to the others by the heat flux, and we gave that sum's delta function a Gaussian's standard deviation of 0.35 to 0.36 meV, which is four spacings of the lower half of the modes. The modes have Bose–Einstein statistics, and the structure is frozen at every temperature. Anharmonicity, the long free paths of sound waves, any electrons' heat and a film's interfaces are left out.", "known_error": "It usually reads low, and it failed its check on changes. For about 35 chalcogenide glasses and films at room temperature, it gave a median of about 0.75 of the measured value, and 0.6 to 1.15 for eight in ten. Most bulk selenides read about 0.7, as did Ge₂Sb₂Te₅, the best-measured film, while one laboratory's films and two Te-rich glasses mostly read high. It followed the changes among bulk Ge–Ga–Se glasses, but among like tellurides it did worse than assuming none. Other temperatures are unchecked, and many such glasses soften or crystallise below 600 K.", "numerical_tests": "In tests on about ten chalcogenide cells, another k-point moved the value at 300 K by up to 4%, and the recommended 500 eV by about 1% at most. Leaving out the Born charges' forces lowered it by 2 to 6%. VASP's force constants, with our own sum, gave 7% more in one cell. Twice the atoms moved GeSe₂'s by −1 ± 3%.", "at_300_k_w_per_m_k": 0.174, "its_standard_error_over_the_cells": 0.002, "by_cell_at_300_k_w_per_m_k": {"1": 0.175, "2": 0.179, "3": 0.172, "4": 0.174, "5": 0.166, "6": 0.18}, "thermal_diffusivity_at_300_k_mm2_per_s": 0.128, "by_temperature_w_per_m_k": {"100 K": 0.16, "150 K": 0.168, "200 K": 0.172, "250 K": 0.173, "300 K": 0.174, "400 K": 0.175, "500 K": 0.176, "600 K": 0.176}}, "minimum_thermal_conductivity": {"method": "Cahill and Pohl's formula, for comparison, with the speeds of sound from Voigt's averages of VASP's r²SCAN+rVV10 elastic constants. For those a learned potential proposed how the ions follow a strain.", "known_error": "It reads high. For about 35 chalcogenides, the value at 300 K was a median 1.3 times the measured one, and 1.1 to 2.1 for eight in ten. Such cells' Young's moduli average about 14% under the measured ones, so the speeds are probably a little low.", "longitudinal_and_transverse_speeds_km_per_s": [2.61, 1.44], "at_300_k_w_per_m_k": 0.32, "at_high_temperature_w_per_m_k": 0.32}, "thermodynamics": {"method": "Our harmonic sums over the same r²SCAN+rVV10 modes of our DFT code, at constant volume.", "known_error": "They weren't checked against measurements. They leave out anharmonicity, expansion, the glass transition and the configurational entropy.", "heat_capacity_j_per_g_k": {"100 K": 0.202, "150 K": 0.232, "200 K": 0.246, "250 K": 0.253, "300 K": 0.257, "400 K": 0.261, "500 K": 0.263, "600 K": 0.264}, "vibrational_entropy_at_300_k_j_per_k_and_mole_of_atoms": 43.8, "zero_point_energy_mev_per_atom": 22.7}, "vibrations": {"method": "Our sums over the same harmonic r²SCAN+rVV10 modes and Allen–Feldman diffusivities of our DFT code, with the cells pooled. A participation ratio is 1 where all atoms share a mode's energy equally.", "known_error": "They weren't checked against measurements. In four cells of various glasses, VASP's wavenumbers agreed within about 5 cm⁻¹ (root mean square). So small a cell describes the lowest band poorly, and overstates a localised mode's participation ratio.", "columns": ["per cent of the modes", "their mean diffusivity in mm²/s", "per cent of the conductivity at 300 K", "their mean participation ratio at Γ", "per cent of the infrared intensity at Γ, by the Born charges of cells 2, 4, 5 and 6"], "by_wavenumber_per_cm": {"0 to 20": [1.8, 0.591, 8.8, 0.33, 0.4], "20 to 40": [8.8, 0.316, 22.4, 0.43, 3.1], "40 to 60": [12.7, 0.23, 23.6, 0.47, 4.7], "60 to 80": [13.3, 0.173, 18.4, 0.49, 6.7], "80 to 100": [11.0, 0.118, 10.3, 0.41, 8.9], "100 to 120": [6.5, 0.076, 3.9, 0.29, 8.1], "120 to 140": [7.0, 0.064, 3.5, 0.24, 12.2], "140 to 160": [7.9, 0.054, 3.3, 0.23, 11.2], "160 to 180": [7.4, 0.04, 2.2, 0.19, 10.6], "180 to 200": [6.1, 0.032, 1.5, 0.14, 8.7], "200 to 220": [5.6, 0.023, 1.0, 0.12, 7.7], "220 to 240": [4.6, 0.017, 0.6, 0.09, 7.3], "240 to 260": [3.4, 0.012, 0.3, 0.07, 3.8], "260 to 280": [2.9, 0.009, 0.2, 0.06, 5.0], "280 to 300": [1.1, 0.003, 0.0, 0.03, 1.5]}}, "dielectric_response": {"method": "Perturbation theory in r²SCAN+rVV10 by our DFT code, on one shifted k-point, with the ions' part from the harmonic modes at Γ. One soft mode can dominate that part in a cell, so these are medians over cells 2, 4, 5 and 6.", "known_error": "These weren't checked against measurements, and defect levels in a quenched cell's gap can inflate them. In 99 chalcogenide cells the electronic constant was a median 6% above that of a method in VASP, and the static one 9%. In cells 2, 4, 5 and 6, the program warned that the k-points may be too few for this response.", "electronic_dielectric_constant": 15.3, "static_dielectric_constant": 32.8, "mean_born_charges_e": {"Ge": 2.16, "Sb": 2.36, "Se": -2.27, "Te": -1.95}}, "run_times": ["r²SCAN+rVV10 relaxation, perturbation theory and Allen–Feldman sums in our DFT code, 2 runs (100 atoms): 935 to 964 s each on 16 vCPUs (AMD EPYC).", "r²SCAN+rVV10 relaxation, perturbation theory with a field and Allen–Feldman sums in our DFT code, 4 runs (100 atoms): 1,047 to 1,411 s each on 16 vCPUs (AMD EPYC)."]}